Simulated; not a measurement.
{"formula": "CoRhPd4", "space_group": "C2/m", "property": "orbital make-up of the electronic states", "method": {"name": "r²SCAN, with Löwdin's projections of the states", "program": "our DFT code", "known_error": "In our tests on 61 crystals, our DFT code and VASP agreed within 0.05 eV on a centre and 1 point on a share nine times in ten, but another choice of orbitals often changes a share by 10 to 60% of itself, and typically moves a centre by 0.1 eV, or by 0.3 for an early metal's d and 0.7 for a metal's p."}, "notes": ["Our DFT code projects the states on free atoms' orbitals, made orthogonal by Löwdin's method, and our own script averages over energy, so counts and shares are approximate.", "A shell's centre is the mean energy of the middle 80% of its filled states, over all its element's atoms, and its marks are the means around their 10% and 90% points. Its count includes its share of the bonds, so a formally empty shell has one too.", "Energies are from the Fermi level, and states are counted down to −12 eV. A shell may have gaps between its marks, so its centre is a mean and needn't be a level. Weight in a distant band can pull a mark far out, and the centre too.", "Densities of states are of both spins, and are converged to about 5%, except beside narrow peaks and in dips. Those at the Fermi level are averaged over about 0.1 eV, so beside a steep edge they take in its tail.", "The rest of the states lies in shells that aren't named, such as most elements' outer s, or in no orbital, as between the atoms. Most metals' empty p shells aren't projected on, so their neighbours' counts and shares take in part of that weight.", "The remaining notes are on the crystal's structure and ground state.", "r²SCAN puts the magnetic metals Cr, Fe and Co too low in energy beside many of their compounds, so one that has been made can seem unstable, most of all where that element is among its competing phases.", "r²SCAN can give a metal moments that are too large, or that the real one lacks, and can choose the wrong order."], "caution": "The crystal's structure or ground state is in some doubt; see the notes after the results.", "structure": {"cell": {"a": 14.115, "b": 2.726, "c": 10.118, "beta": 118.23}, "sites": [["Co", "4i", 0.2387, 0, 0.3857], ["Rh", "4i", 0.0697, 0, 0.874], ["Pd", "4i", 0.1024, 0, 0.623], ["Pd", "4i", 0.2643, 0, 0.1273], ["Pd", "4i", 0.4012, 0, 0.8699], ["Pd", "4i", 0.4254, 0, 0.6255]], "relaxed_in": "r²SCAN", "starting_structure": "a calculated one from the Alexandria database"}, "values": {"filled_shells": {"Co 3d": {"electrons_per_atom": 7.6, "centre_eV": -2.91, "lower_mark_eV": -4.9, "upper_mark_eV": -0.7}, "Rh 4d": {"electrons_per_atom": 8.2, "centre_eV": -2.63, "lower_mark_eV": -5.1, "upper_mark_eV": -0.5}, "Pd 4d": {"electrons_per_atom": 9.3, "centre_eV": -2.97, "lower_mark_eV": -5.1, "upper_mark_eV": -0.8}}, "states_at_the_fermi_level_per_eV_per_atom": 0.88, "mean_states_per_eV_per_atom_in_ranges_from_the_fermi_level": {"−1.5 to 0 eV": 1.43, "−0.3 to 0 eV": 0.95, "0 to 0.3 eV": 0.87, "0 to 1.5 eV": 0.73}, "shares_at_the_fermi_level_percent": {"Pd 4d": 50, "Rh 4d": 23, "Co 3d": 17, "the rest": 10}, "states_at_the_fermi_level_per_eV_per_atom_of_its_element": {"Co 3d": 0.88, "Rh 4d": 1.22, "Pd 4d": 0.66}}, "ground_state": {"method": "r²SCAN", "program": "our DFT code", "energy_above_hull_meV_per_atom": 79, "magnetic_order": "ferromagnetic"}, "notes_on_the_results": {"notes": ["Within 1.5 eV of the Fermi level the density of states, per eV and atom and averaged over about 0.1 eV, is highest (1.68) at the lower end of that range. Within 1.5 eV of the Fermi level it is lowest (0.28) at +1.45 eV.", "The remaining notes are on the crystal's structure and ground state.", "The ground state leaves out spin–orbit coupling, which is strong on Rh, and can change or remove the moments, and with them the order and any gap."]}, "run_times": {"this_property": ["Our DFT code, r²SCAN single point with density of states (12 atoms, 13×13×13 k-mesh, 25×25×25 k-mesh for the density of states, spin-polarised): 29 min on 16 vCPUs (Intel Xeon)."]}}